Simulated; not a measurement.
{"formula": "Tl3LaAc2Te6", "space_group": "C2/m", "property": "Bader charges", "method": {"name": "r²SCAN+rVV10, with Bader's analysis of the density", "program": "our DFT code", "known_error": "In our tests on over 100 crystals, our DFT code's and VASP's mean charges of an element differed by 0.01 e in the median, and by about 0.3 e at most, in perchlorates, where our DFT code's match a calculation with all the electrons."}, "notes": ["A Bader charge is not an oxidation state: in a salt it's usually smaller, and in an alloy it also counts how the atoms share the space.", "Our own script averages the atoms' charges, and gives any maximum of the density on a bond between two like atoms of a non-metal or metalloid to those atoms.", "The values leave out spin–orbit coupling.", "The remaining notes are on the crystal's structure and ground state.", "The gap in r²SCAN+rVV10 is typically 20 to 30% too narrow, by our tests."], "values": {"mean_charges_e": {"Tl": 0.49, "La": 1.74, "Ac": 1.89, "Te": -1.17}, "mean_basin_volumes_Å3": {"Tl": 33.4, "La": 24.1, "Ac": 27.7, "Te": 47.9}}, "structure": {"cell": {"a": 8.199, "b": 14.196, "c": 8.479, "beta": 108.79}, "sites": [["Tl", "2a", 0, 0, 0], ["Tl", "4g", 0, 0.3316, 0], ["La", "2d", 0, 0.5, 0.5], ["Ac", "4h", 0, 0.1664, 0.5], ["Te", "4i", 0.2515, 0, 0.7316], ["Te", "8j", 0.2393, 0.3371, 0.7296]], "relaxed_in": "r²SCAN+rVV10", "starting_structure": "a calculated one from the Alexandria database"}, "ground_state": {"method": "r²SCAN+rVV10", "program": "our DFT code", "energy_above_hull_meV_per_atom": 19, "magnetic_order": "none"}, "run_times": {"this_property": ["Our DFT code, r²SCAN+rVV10 single point with Bader charges (12 atoms, 100 k-points): 42 s on 16 vCPUs (Intel Xeon)."]}}